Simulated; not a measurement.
{"film": "amorphous In–Zn oxide (In:Zn = 2:1)", "defect": "an oxygen vacancy", "method": "Plane-wave PAW DFT in VASP 6.6.1, with the potentials In_d, Ga_d_GW, Zn, O and H, at 450 eV, in a periodic amorphous cell of about 72 metal atoms, made self-consistent at the one k-point (¼, ¼, ¼). Each run begins with a rough one in PBEsol, which in a charged cell gives a BRMIX warning, as it starts from neutral atoms. Every run is a single point at a structure that r²SCAN relaxed in our DFT code, in a cell that a learned potential had quenched. A defect's structure is a minimum from a search about one site. It needn't be the lowest there, nor its charge the stable one. The cell has one defect for about 100 O, and a uniform background cancels any charge. Its O are matched to the perfect film's by the least movement, which also names any vacant site, and a distance from the defect is from the nearest of that site and its H. The O K edge is the absorption of X-rays by one O's 1s electron, in the dipole approximation, as the mean of three polarisations. The cell is made self-consistent, without spin, with a whole 1s electron or half of one taken from that O and from the cell, in the meta-GGA r²SCAN or LAK. With that density held, the empty levels are found at four special k-points. A line's energy is its level, plus the cost in total energy of the whole hole in the same functional, plus one constant for each method, which puts crystalline ZnO's highest peak at 537.6 eV, the median of seven published spectra, which span 1.1 eV. Lines are Gaussians, 1 eV wide at half height, and there are no vibrations or excitations of a second electron. Everything is for 528 to 548 eV. The edge is where the cross-section first reaches 0.25 Mb, the mean energy is weighted by it, and a peak is a maximum that stands out by 3% of the highest. An initial-state shift is the depth of r²SCAN's 1s level with no hole, less the mean in the perfect cell. For that, the levels of the half of the atoms that lie furthest from the defect are aligned with the perfect cell's. The O is the hydroxyl's, or at a vacancy the one within 4 Å whose level the vacancy changes most, up or down. It's compared with the O at the same site of the perfect film. A film's spectrum would be the mean over all its O. The initial-state shifts aren't corrected for the charged defect's periodic images or background. In, Ga and Zn count as bonded to O within 2.65, 2.35 and 2.5 Å, and to H within 2.45, 2.2 and 2.25, and H to O within 1.3.", "film's_making": "The film is modelled by 8 cubic, periodic and stoichiometric cells of 168 atoms, with no surface and no hydrogen of their own. A learned potential cooled each from a melt, at 30 K/ps from 1,900 to 700 K, at no pressure. Most compositions were cooled more slowly, but those like this one then tend to crystallise. r²SCAN relaxed the cells to zero pressure, though a cube keeps a shear stress of about 1 GPa, and aged them: it put a vacancy (neutral, and +2) or a proton at each O, or a hydride beside each metal atom, relaxed, undid that and relaxed again, and kept any form that was over 0.04 eV lower with no O–O or metal–metal bond. A wider search can still find lower ones. A sputtered or ALD film isn't made so, and its structure may differ.", "known_errors": "At three sites in r²SCAN with a whole hole, a 3×3×3 mesh in place of the four k-points changed the cross-section by 1% on average, and moved the edge and peaks by at most 0.1 eV, though a faint peak can come or go. No larger cell was tried, and no second code has repeated a spectrum.", "lab_check": "Six measured peaks of crystalline β-Ga₂O₃, In₂O₃ and Mg(OH)₂ were compared with our nearest ones. On the scale that we had fixed beforehand, from the highest peaks of ZnO and MgO, r²SCAN's with a whole hole were 1.0 eV off on average, or 30% of the peaks' spacing, which misses our bar of 15%. That matched different peaks of MgO, so after seeing the spectra we set the scale here on ZnO alone. On it the miss is 0.5 eV (15%) with a whole hole in either functional, which is no fresh test. Half a hole does as well on the oxides, but gives no separate first peak in the hydroxide. The heights weren't checked, and we found no measured spectrum of a film like these or of a defect.", "series": "O K edges: oxygen vacancies in amorphous In–Zn oxide (In:Zn = 2:1)", "cell": {"name": "cell 7, site 147", "atoms_with_no_defect": "In48 Zn24 O96", "side_Å": 13.01, "film's_density_g/cm³": 6.48}, "charge": "+2", "metals_about_the_vacant_site_in_the_perfect_film": "In3Zn", "atoms_within_4_Å_of_the_defect_or_described_below,_by_their_numbers_in_this_cell,_xyz_in_Å": "the vacant site: 0.00 0.00 0.00; In 9: -1.75 0.77 1.21; O 74: -1.06 -1.38 1.51; In 11: 0.94 -1.83 1.04; O 156: 1.05 -1.90 -1.00; In 8: 0.44 -0.57 -2.51; Zn 63: 1.64 1.24 1.80; O 100: -1.43 2.37 -0.10; O 89: 2.50 1.31 0.12; O 107: -0.24 1.37 2.49; O 162: -1.37 0.46 -2.61; O 132: 1.23 1.39 -2.39; O 126: 1.89 -0.61 2.35; O 79: -3.09 -0.15 -0.10; In 44: -0.65 2.42 -2.07; In 12: -2.94 -2.22 0.41; O 108: -1.70 -3.58 -0.43", "about_this_form": ["The film doesn't go back once this defect is undone, so its changes include a lasting rearrangement."], "O": "atom 156", "is": "the most changed O within 4 Å", "neighbours_(and_how_many_O_each_metal_has)": "In at 2.04 Å (4 O), In at 2.10 Å (5 O), In at 2.34 Å (5 O), In at 2.47 Å (6 O)", "from_the_defect_Å": 2.39, "in_the_perfect_film": "In at 2.06 Å (5 O), In at 2.17 Å (6 O), In at 2.25 Å (6 O), In at 2.30 Å (5 O)", "moved_from_there_Å": 0.38, "initial-state_shift_in_r²SCAN_eV": 0.45, "of_which_the_change_from_the_perfect_film_eV": 0.54, "absorption_in_the_perfect_film": {"cross-section_in_Mb_at_every_0.5_eV_from_528_eV": {"r²SCAN, whole hole": "0.00 0.00 0.00 0.00 0.01 0.04 0.11 0.22 0.42 0.73 1.13 1.32 1.01 0.61 0.47 0.50 0.53 0.52 0.54 0.60 0.62 0.64 0.62 0.57 0.54 0.54 0.55 0.55 0.51 0.43 0.39 0.38 0.39 0.41 0.42 0.42 0.38 0.34 0.32 0.35 0.37", "r²SCAN, half a hole": "0.00 0.00 0.00 0.01 0.04 0.08 0.14 0.25 0.42 0.73 1.22 1.44 1.09 0.69 0.62 0.66 0.66 0.65 0.67 0.70 0.74 0.77 0.73 0.67 0.63 0.64 0.67 0.67 0.61 0.53 0.48 0.46 0.47 0.50 0.51 0.48 0.41 0.38 0.38 0.40 0.41", "LAK, whole hole": "0.00 0.00 0.00 0.00 0.02 0.05 0.12 0.24 0.44 0.74 1.09 1.25 0.96 0.59 0.45 0.48 0.50 0.50 0.52 0.58 0.60 0.61 0.59 0.53 0.50 0.50 0.52 0.54 0.51 0.44 0.39 0.38 0.39 0.40 0.42 0.42 0.38 0.33 0.32 0.34 0.37"}, "peaks_in_eV_(and_Mb)": {"r²SCAN, whole hole": "533.4 (1.33), 538.6 (0.64), 545.1 (0.42)", "r²SCAN, half a hole": "533.4 (1.45), 538.4 (0.77), 541.2 (0.68), 544.9 (0.51)", "LAK, whole hole": "533.4 (1.25), 538.5 (0.61), 541.5 (0.54), 545.2 (0.42)"}, "edge_eV": {"r²SCAN, whole hole": 531.61, "r²SCAN, half a hole": 531.49, "LAK, whole hole": 531.54}, "mean_energy_eV": {"r²SCAN, whole hole": 538.48, "r²SCAN, half a hole": 538.56, "LAK, whole hole": 538.49}}, "absorption_with_the_defect": {"cross-section_in_Mb_at_every_0.5_eV_from_528_eV": {"r²SCAN, whole hole": "0.00 0.00 0.00 0.00 0.01 0.05 0.13 0.26 0.48 0.80 1.10 1.23 1.07 0.77 0.55 0.49 0.57 0.65 0.66 0.63 0.60 0.55 0.51 0.48 0.46 0.47 0.45 0.39 0.35 0.32 0.28 0.27 0.27 0.29 0.33 0.37 0.41 0.44 0.47 0.46 0.43", "r²SCAN, half a hole": "0.00 0.00 0.00 0.01 0.03 0.09 0.18 0.31 0.52 0.77 1.09 1.37 1.25 0.89 0.66 0.70 0.80 0.83 0.80 0.78 0.73 0.69 0.64 0.58 0.58 0.56 0.53 0.49 0.44 0.37 0.33 0.32 0.32 0.36 0.39 0.42 0.45 0.47 0.48 0.47 0.45", "LAK, whole hole": "0.00 0.00 0.00 0.00 0.02 0.08 0.16 0.29 0.52 0.84 1.10 1.17 1.02 0.75 0.53 0.46 0.54 0.63 0.63 0.59 0.56 0.51 0.48 0.46 0.44 0.45 0.44 0.38 0.34 0.31 0.28 0.27 0.28 0.29 0.33 0.36 0.41 0.44 0.47 0.46 0.42"}, "peaks_in_eV_(and_Mb)": {"r²SCAN, whole hole": "533.4 (1.23), 536.8 (0.66), 547.2 (0.47)", "r²SCAN, half a hole": "533.6 (1.38), 536.5 (0.83)", "LAK, whole hole": "533.4 (1.18), 536.7 (0.64), 547.1 (0.48)"}, "edge_eV": {"r²SCAN, whole hole": 531.46, "r²SCAN, half a hole": 531.3, "LAK, whole hole": 531.37}, "mean_energy_eV": {"r²SCAN, whole hole": 538.23, "r²SCAN, half a hole": 538.22, "LAK, whole hole": 538.21}}, "change_from_the_perfect_film_eV": {"edge": {"r²SCAN, whole hole": -0.14, "r²SCAN, half a hole": -0.2, "LAK, whole hole": -0.17}, "mean energy": {"r²SCAN, whole hole": -0.25, "r²SCAN, half a hole": -0.34, "LAK, whole hole": -0.28}}, "run_times": ["r²SCAN ground state, with core levels and field gradients, in VASP, 2 runs (167 to 168 atoms): 639 to 968 s each on 16 vCPUs (AMD EPYC).", "r²SCAN single point with a core hole, and its absorption at that density, in VASP, 2 runs (167 to 168 atoms): 1,860 to 3,997 s each on 16 vCPUs (AMD EPYC, Intel Xeon).", "r²SCAN single point with half a core hole, and its absorption at that density, in VASP, 2 runs (167 to 168 atoms): 1,429 to 2,358 s each on 16 vCPUs (Intel Xeon).", "LAK single point with a core hole, and its absorption at that density, in VASP, 2 runs (167 to 168 atoms): 1,533 to 1,677 s each on 16 vCPUs (Intel Xeon).", "LAK ground state, with core levels and field gradients, in VASP, 2 runs (167 to 168 atoms): 646 to 770 s each on 16 vCPUs (Intel Xeon)."]}